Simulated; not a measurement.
{"formula": "Na2PdTe2", "space_group": "Cmc2_1", "property": "refractive index and optical absorption", "method": {"name": "r²SCAN+rVV10 by independent particles, moved to HSE06's gap, without excitons, local fields, phonons or spin–orbit coupling", "program": "our DFT code", "known_error": "In our tests on 54 crystals with direct gaps over 1.2 eV, it missed the refractive index measured below the gap by 3% on average, while Abbe numbers were about a quarter too high, and absorption near the edge was often only half the measured."}, "notes": ["If p, d or f levels of Te form a band edge, spin–orbit coupling mixes them, which can brighten a weak or forbidden transition, though not one that parity forbids.", "The onsets share the error of HSE06's gap. In our tests on nine compounds of Pd, Pt or Ir without moments, none an oxide, fluoride or chloride, HSE06 missed the measured gap by 0.3 eV on average, either way.", "Coordinates of k are in the reciprocal axes of the conventional cell.", "The remaining notes are on the crystal's structure and ground state.", "Without spin–orbit coupling, a narrow gap in r²SCAN+rVV10 of a compound of Sb, Te, Hg or Tl can be too wide as well as too narrow."], "caution": "Some of these results are doubtful; see the notes after them.", "structure": {"cell": {"a": 3.951, "b": 11.342, "c": 11.978}, "sites": [["Na", "4a", 0, 0.0579, 0], ["Na", "4a", 0, 0.3259, 0.234], ["Pd", "4a", 0, 0.3617, 0.8844], ["Te", "4a", 0, 0.0513, 0.2619], ["Te", "4a", 0, 0.225, 0.5071]], "relaxed_in": "r²SCAN+rVV10", "starting_structure": "a guess, made by putting other elements into another crystal's structure, and relaxing or resizing it with learned potentials"}, "values": {"refractive_index_at_long_wavelengths": 3.03, "electronic_permittivity": 9.19, "refractive_index_at_589_nm": 3.74, "refractive_index_at_589_nm_by_polarisation": {"along a": 4.47, "along b": 3.14, "along c": 3.57}, "birefringence_at_long_wavelengths": 0.945, "birefringence_at_589_nm": 1.337, "abbe_number": null, "onset_of_direct_absorption_at_1_per_μm_eV": 1.64, "onset_above_band_gap_eV": 0.56, "onset_of_direct_absorption_at_10_per_μm_eV": 1.84, "direct_absorption_at_589_nm_per_μm": 31, "efficiency_of_an_ideal_solar_cell_0.5_μm_thick_by_direct_absorption_percent": 17.3}, "ground_state": {"method": "r²SCAN+rVV10", "program": "our DFT code", "energy_above_hull_meV_per_atom": 29, "magnetic_order": "none"}, "notes_on_the_results": {"notes": ["Every transition is moved up by 0.42 eV, which makes the least direct gap 1.64 eV, as in HSE06. The band gap in HSE06 is 1.08 eV, and without phonons nothing is absorbed between the two.", "The transition across r²SCAN+rVV10's least direct gap, at a point near k = (0.2, 0.57, 0), is weak: its Kane energy 2|p|²/m is 0.97 eV, as a mean over polarisations (2.5 along a, 0.19 along b and 0.23 along c). The first transition at that point whose mean Kane energy is 1 eV or more lies 0.53 eV higher.", "The polarisations' onsets lie close together: their spread, from where one reaches 1 per μm to where all do, is 0.03 eV.", "Up to 9 eV, the mean ε₂, smoothed by 0.1 eV, has peaks of 15 at 2.4 eV, 8.0 at 5.0 eV and 6.0 at 6.6 eV.", "Light of 589 nm lies above the direct gap, so the index there is the real part of a complex one, which we haven't tested and which can change fast with the wavelength. The mean index doesn't rise from 656 nm to 486, where it is 4.81 and 2.73, so it has no Abbe number.", "Sunlight (AM1.5G) offers 44.6 mA/cm² above the band gap of 1.08 eV, of which a film 500 nm thick on a mirror, with no reflection at its front, absorbs 24.3 by direct transitions. With only the radiative loss of a perfect absorber with that gap, a film's efficiency would be 17.3%. With so indirect a gap a real film also absorbs with a phonon's help, as silicon does, and could be far more efficient.", "Spin–orbit coupling, which is left out, narrows the least direct gap by 0.09 eV, and may move the onsets by as much.", "The remaining notes are on the crystal's structure and ground state.", "An estimate puts this formula's other structure higher. It rests on a stored DFT result in VASP's r²SCAN+rVV10, shifted by a fit to the scale of our DFT code's r²SCAN+rVV10. Only the shift depends on a structure that a learned potential relaxed."]}, "run_times": {"this_property": ["Our DFT code, HSE06 single point with band energies (10 atoms, 96 k-points, bands at 3 k-points): 54 s on 16 vCPUs (Intel Xeon).", "Our DFT code, HSE06 single point (10 atoms, 96 k-points): 38 s on 16 vCPUs (Intel Xeon).", "Our DFT code, r²SCAN+rVV10 single point with independent-particle optics (10 atoms, 108 k-points, 127 bands, k·p interpolation between the k-points): 81 s on 4 vCPUs (Intel Xeon).", "Our DFT code, r²SCAN+rVV10 single point with independent-particle optics (10 atoms, 108 k-points, 1 k-point for the optics, 26 empty bands): 53 s on 4 vCPUs (Intel Xeon).", "Together these used 33 vCPU-minutes."]}}